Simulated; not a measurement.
{"formula": "HfTaC", "space_group": "Pnma", "property": "plasma frequency and Fermi velocity", "method": {"name": "r²SCAN", "program": "The DFT code and BoltzTraP2 26.3.1", "known_error": "In our tests on 28 metals, its plasma frequencies missed the measured ones by 13% in the median and were mostly too high, most of all in the magnets Fe and FeSn, at 1.7 and 2.6 times the measured."}, "notes": ["BoltzTraP2 interpolated the bands from 512 irreducible k-points. The sums over the Fermi surface are at 300 K, without spin–orbit coupling. The plasma frequency is Drude's, unscreened. All electrons are taken to have one mean free path λ, which isn't calculated. Correlations that make electrons heavier are left out."], "structure": {"cell": {"a": 10.93, "b": 3.221, "c": 5.088}, "sites": [["Hf", "4c", 0.2144, 0.25, 0.2137], ["Ta", "4c", 0.0322, 0.25, 0.7496], ["C", "4c", 0.3805, 0.25, 0.4752]], "relaxed_in": "r²SCAN", "starting_structure": "a calculated one from the Alexandria database"}, "values": {"plasma_frequency_eV": 3.84, "rms_fermi_velocity_1e5_m_per_s": 4.23, "resistivity_times_mean_free_path_1e-16_ohm_m2": 15.0, "lowest_plasma_frequency_eV": 2.87, "highest_plasma_frequency_eV": 5.16, "resistivity_times_mean_free_path_along_best_axis_1e-16_ohm_m2": 8.92, "resistivity_times_mean_free_path_along_worst_axis_1e-16_ohm_m2": 25.9}, "ground_state": {"method": "r²SCAN", "program": "dft", "energy_above_hull_meV_per_atom": 74, "magnetic_order": "none"}, "notes_on_the_results": {"notes": ["The plasma frequency is 5.16 eV along b, 3.07 along c and 2.87 along a, with a root mean square of 3.84. On their own k-mesh, these sums have 0.47 states per eV and atom at the Fermi level.", "The resistivity times λ is 8.92 × 10⁻¹⁶ Ω m² along b, 20.5 along c and 25.9 along a, with a harmonic mean of 15.0."]}, "run_times": {"this_property": ["r²SCAN single point with band energies, 5 runs (12 atoms, 240 k-points): from 13 s (bands at 88 k-points) to 33 s (bands at 512 k-points) on 16 vCPUs (AMD EPYC), summing to 1.7 min.", "BoltzTraP2, band interpolation and Boltzmann transport, 3 runs (12 atoms): from 3 s (6 bands, 88 irreducible k-points) to 5 s (7 bands, 512 irreducible k-points) on 4 vCPUs (AMD EPYC), summing to 12 s.", "Together these used 28 vCPU-minutes."]}}